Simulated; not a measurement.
{"formula": "BaMg4Au4", "space_group": "P4_2/nmc", "property": "Mössbauer parameters", "of": {"nucleus": "197Au"}, "method": {"name": "r²SCAN", "program": "dft", "known_error": "Those of linear gold(I) were 11 to 38% too small, and those of square-planar gold(III) up to 1.9 mm/s off, most of all where the measured one is near zero."}, "notes": ["Spin–orbit coupling is left out, which can move the gradients at and beside Au. In our tests it moved some heavy elements' by next to nothing, and Bi's in Bi₂Se₃ by over half.", "The line was fitted to shifts from −1.47 to +2.45 mm/s, so one outside that range may be further off."], "values": {"sites": {"Au": {"isomer_shift_mm_per_s": null, "quadrupole_splitting_mm_per_s": -2.09, "Vzz_1e21_V_per_m2": -18.4, "asymmetry": 0.67, "Vzz_axis": "at 39° to its shortest bond (to Mg)"}}}, "structure": {"origin_choice": 2, "cell": {"a": 6.84, "c": 8.901}, "sites": [["Ba", "2a", 0.75, 0.25, 0.75], ["Mg", "8g", 0.25, 0.5014, 0.6289], ["Au", "8g", 0.25, 0.0496, 0.9333]], "relaxed_in": "r²SCAN", "starting_structure": "a calculated one from the Alexandria database"}, "ground_state": {"method": "r²SCAN", "program": "dft", "energy_above_hull_meV_per_atom": 41, "magnetic_order": "none"}, "notes_on_the_results": {"notes": ["The parameters are for atoms at rest. Velocities are for the γ ray of 77.3 keV. The splitting has the sign of eQVzz, for the ground level's tabulated quadrupole moment Q of +547 mb (Stone, IAEA, INDC(NDS)-0833, 2021).", "At Au the isomer shift comes out as +5.85 mm/s.", "By Löwdin's projections in the DFT code, Au's d orbitals hold 9.82 electrons, and dxy + dx²−y² − (dxz + dyz)/2 − dz² is +0.02, with z along the axis of Vzz. These counts move charge from anions to cations, so they compare only between sites with like neighbours, and to about 0.03 electron. A positive imbalance makes Vzz more positive, but uneven p orbitals, which aren't counted, often outweigh it.", "The isomer shift is against a source in Pt, from the density at the nucleus by a straight line that is fitted to the measured shifts of 12 sites. It misses those by nearly a fifth of their range, so the shift isn't given as a value."]}, "run_times": {"this_property": ["r²SCAN single point with electric field gradients (18 atoms, 490 k-points): 2.6 min on 4 vCPUs (Intel Xeon).", "r²SCAN single point with electric field gradients on a coarser k-mesh as a check (18 atoms, 200 k-points): 57 s on 4 vCPUs (Intel Xeon).", "r²SCAN single point (18 atoms, 200 k-points): 71 s on 4 vCPUs (Intel Xeon).", "Together these used 19 vCPU-minutes."]}}